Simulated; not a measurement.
{"formula": "K6CoSe4", "space_group": "P6_3mc", "property": "core-level binding energy in X-ray photoemission", "of": {"line": "Se 3d5/2"}, "method": {"name": "HSE06 without the valence electrons' spin–orbit coupling, with a core electron taken out of one atom in a supercell of 44 atoms, and the valence electrons relaxed (ΔSCF)", "program": "dft", "known_error": "In our tests without moments, this calculation in HSE06 put 15 measured lines of elements past Ti too low by 0.4 to 2.8 eV, so only differences between one element's crystals should be set against measurements."}, "notes": ["The spins were started in the crystal's antiferromagnetic order.", "Counted from the valence band's top, an energy tells as much of that top as of the atom's charge, and a spectrum that is counted from the Fermi level would lie higher.", "The sites of Se are numbered as the structure lists them, and a value without a site is the mean over its atoms.", "The energies are the calculation's own, with no measured line to set their scale. In the supercell, the DFT code's search for a lower state of the electrons was off. Satellites, vibrations and surfaces are left out.", "The remaining notes are on the crystal's structure and ground state.", "Without a U, the gap in r²SCAN+rVV10 of a compound with moments on an open d shell can be several times too narrow.", "r²SCAN+rVV10 can choose the wrong magnetic order, or give one to a crystal that really has none."], "structure": {"cell": {"a": 10.106, "c": 7.803}, "sites": [["K", "6c", 0.147, 0.853, 0], ["K", "6c", 0.4736, 0.5264, 0.3174], ["Co", "2b", "1/3", "2/3", 0.7021], ["Se", "2b", "1/3", "2/3", 0.0201], ["Se", "6c", 0.198, 0.802, 0.6028]], "relaxed_in": "r²SCAN+rVV10", "starting_structure": "a calculated one from the Materials Project"}, "values": {"binding_energy_from_the_valence_band_top_eV": 51.55, "binding_energy_from_the_valence_band_top_by_site_eV": {"Se1": 51.51, "Se2": 51.57}, "counted_from": "the valence band's top"}, "ground_state": {"method": "r²SCAN+rVV10", "program": "dft", "energy_above_hull_meV_per_atom": 0, "magnetic_order": "antiferromagnetic"}, "notes_on_the_results": {"notes": ["The same calculation in plain r²SCAN gives a mean of 53.30 eV. Part of that difference is the core's own, and alike in all of the element's crystals.", "The hole leaves the supercell charged. The DFT code adds 0.41 eV for its periodic images, with the electrons' permittivity of 4.1 to 4.2 that it gives in PBEsol+U."]}, "run_times": {"this_property": ["HSE06 single point (22 atoms, 16 k-points, spin-polarised): 2.1 min on 16 vCPUs (AMD EPYC).", "PBEsol+U DFPT permittivity and Born charges with their ground state (22 atoms, 36 k-points, further k-points of its own for the field's response, spin-polarised): 2.4 min on 16 vCPUs (AMD EPYC).", "pydefect, image-charge correction: 2 s on 4 vCPUs (AMD EPYC).", "HSE06 ΔSCF core-level binding energy from a ground state and a core-hole run, 2 runs (44 atoms, 2×2×2 k-mesh, spin-polarised): 27 to 39 min each on 32 vCPUs.", "r²SCAN+rVV10 single point (22 atoms, 16 k-points, spin-polarised): 41 s on 4 vCPUs (AMD EPYC).", "r²SCAN single point (22 atoms, 16 k-points, spin-polarised): 34 s on 4 vCPUs (AMD EPYC).", "r²SCAN ΔSCF core-level binding energy from a ground state and a core-hole run, 2 runs (44 atoms, 2×2×2 k-mesh, spin-polarised): 2.3 to 3.1 min each on 16 vCPUs (AMD EPYC).", "Together these used 38 vCPU-hours."]}}